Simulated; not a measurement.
{"formula": "K2PbSnTe4", "space_group": "I-42m", "property": "orbital make-up of the electronic states", "method": {"name": "r²SCAN+rVV10, with Löwdin's projections of the states", "program": "our DFT code", "known_error": "In our tests on 61 crystals, our DFT code and VASP agreed within 0.05 eV on a centre and 1 point on a share nine times in ten, but another choice of orbitals often changes a share by 10 to 60% of itself, and typically moves a centre by 0.1 eV, or by 0.3 for an early metal's d and 0.7 for a metal's p."}, "notes": ["Our DFT code projects the states on free atoms' orbitals, made orthogonal by Löwdin's method, and our own script averages over energy, so counts and shares are approximate.", "A shell's centre is the mean energy of the middle 80% of its filled states, over all its element's atoms, and its marks are the means around their 10% and 90% points. Its count includes its share of the bonds, so a formally empty shell has one too.", "Energies are from the valence-band top, and states are counted down to −17 eV. A shell may have gaps between its marks, so its centre is a mean and needn't be a level. Weight in a distant band can pull a mark far out, and the centre too.", "The shares of the highest filled and the lowest empty state are means over any states that are degenerate with them. Those within 0.3 eV can differ, since a flatter band nearby can outweigh that state.", "The rest of the states lies in shells that aren't named, such as most elements' outer s, or in no orbital, as between the atoms. Most metals' empty p shells aren't projected on, so their neighbours' counts and shares take in part of that weight.", "These states are calculated without spin–orbit coupling, which would split Pb 6p, Sn 5p and Te 5p.", "The remaining notes are on the crystal's structure and ground state.", "Without spin–orbit coupling, the gap in r²SCAN+rVV10 of a compound of Pb, Bi or Po can be far wider than the real one, as it is in PbTe and Bi₂Te₃.", "With spin–orbit coupling a gap in r²SCAN+rVV10 is usually too narrow, so it needn't be nearer the real one than the gap without."], "values": {"filled_shells": {"K 3p": {"electrons_per_atom": 6.0, "centre_eV": -14.26, "lower_mark_eV": -14.4, "upper_mark_eV": -14.2}, "Pb 6s": {"electrons_per_atom": 2.0, "centre_eV": -7.85, "lower_mark_eV": -10.1, "upper_mark_eV": -2.5}, "Pb 6p": {"electrons_per_atom": 1.8, "centre_eV": null, "lower_mark_eV": null, "upper_mark_eV": -1.5}, "Sn 5s": {"electrons_per_atom": 1.4, "centre_eV": -8.01, "lower_mark_eV": -11.8, "upper_mark_eV": -6.2}, "Sn 5p": {"electrons_per_atom": 2.3, "centre_eV": null, "lower_mark_eV": null, "upper_mark_eV": -2.1}, "Te 5s": {"electrons_per_atom": 1.8, "centre_eV": -10.74, "lower_mark_eV": -11.8, "upper_mark_eV": -7.4}, "Te 5p": {"electrons_per_atom": 4.6, "centre_eV": -2.09, "lower_mark_eV": -4.4, "upper_mark_eV": -0.8}}, "shares_within_0.3_eV_of_the_valence_band_top_percent": {"Te 5p": 86, "Pb 6s": 8, "Sn 5p": 1, "Te 5s": 1, "the rest": 3}, "shares_within_0.3_eV_of_the_conduction_band_bottom_percent": {"Te 5p": 50, "Sn 5s": 26, "Pb 6p": 14, "Sn 5p": 2, "Te 5s": 2, "the rest": 6}, "shares_of_the_highest_filled_state_percent": {"Te 5p": 89, "Pb 6s": 7, "Te 5s": 1, "the rest": 3}, "shares_of_the_lowest_empty_state_percent": {"Te 5p": 49, "Sn 5s": 30, "Pb 6p": 13, "Te 5s": 1, "the rest": 6}}, "structure": {"cell": {"a": 8.52, "c": 7.802}, "sites": [["K", "4c", 0, 0.5, 0], ["Pb", "2a", 0, 0, 0], ["Sn", "2b", 0, 0, 0.5], ["Te", "8i", 0.1859, 0.1859, 0.2873]], "relaxed_in": "r²SCAN+rVV10", "starting_structure": "a calculated one from the Alexandria database"}, "ground_state": {"method": "r²SCAN+rVV10", "program": "our DFT code", "energy_above_hull_meV_per_atom": 12, "magnetic_order": "none"}, "notes_on_the_results": {"notes": ["Part of Pb 6p lies far down, among the s bands, which pull its lower mark down to −9.6 eV, and can pull its centre too, which comes out at −3.24 eV, so neither is given as a value.", "Part of Sn 5p lies far down, among the s bands, which pull its lower mark down to −10.9 eV, and can pull its centre too, which comes out at −4.53 eV, so neither is given as a value.", "The highest energy at which K 3p holds most of the states is −14.16 eV, and the next band begins 1.95 eV above that."]}, "run_times": {"this_property": ["Our DFT code, r²SCAN+rVV10 single point with density of states (8 atoms, 5×5×5 k-mesh, 10×10×10 k-mesh for the density of states): 18 s on 16 vCPUs (AMD EPYC)."]}}